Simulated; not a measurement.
{"formula": "C15H13AgN8O3", "space_group": "P-1", "property": "spin–orbit splittings at the band edges", "method": {"name": "r²SCAN with spin–orbit coupling", "program": "dft", "known_error": "In our tests on 11 semiconductors with no atom heavier than tellurium, r²SCAN's split-off energies were typically 5% under the measured ones (in Carrier and Wei, arXiv:cond-mat/0403409), while its gaps are usually too narrow, and its spin splittings have had only one test against measurement (Sakano et al., arXiv:1205.3005)."}, "notes": ["The bands, and so the gap, were made self-consistent with spin–orbit coupling, with no atom moved.", "The crystal has an inversion, which with time reversal keeps every level twofold, so no band's spins are split.", "Coordinates of k are in the reciprocal axes of the conventional cell.", "The remaining notes are on the crystal's structure and ground state.", "r²SCAN+rVV10 puts Cu's and Ag's filled d levels too high, so such a compound's gap is typically 0.6 to 1.1 eV too narrow, and can close."], "values": {"r²SCAN_gap_without_the_coupling_eV": 2.69, "r²SCAN_gap_with_the_coupling_eV": 2.66, "valence_top_at": "zone-boundary point k = (0.5, 0, 0)", "conduction_bottom_at": "zone-boundary point k = (0.5, −0.5, 0)", "valence_spin_splitting_meV": 0, "valence_spin_splitting_coefficient_α_eV_Å": 0, "conduction_spin_splitting_meV": 0, "conduction_spin_splitting_coefficient_α_eV_Å": 0}, "structure": {"cell": {"a": 8.977, "b": 9.051, "c": 11.795, "alpha": 90.5, "beta": 107.34, "gamma": 114.48}, "sites": [["Ag", "2i", 0.1291, 0.4117, 0.1634], ["C", "2i", 0.1221, 0.6365, 0.6725], ["C", "2i", 0.1653, 0.7915, 0.1061], ["C", "2i", 0.1624, 0.2631, 0.6283], ["C", "2i", 0.1686, 0.8036, 0.6683], ["C", "2i", 0.1909, 0.5529, 0.6187], ["C", "2i", 0.2293, 0.1821, 0.9015], ["C", "2i", 0.284, 0.8803, 0.6083], ["C", "2i", 0.2975, 0.8779, 0.2193], ["C", "2i", 0.3052, 0.1875, 0.023], ["C", "2i", 0.3103, 0.6302, 0.5598], ["C", "2i", 0.3433, 0.2645, 0.8403], ["C", "2i", 0.3538, 0.7951, 0.5557], ["C", "2i", 0.401, 0.6493, 0.9801], ["C", "2i", 0.4766, 0.6526, 0.1028], ["C", "2i", 0.4864, 0.2698, 0.0811], ["O", "2i", 0.127, 0.1424, 0.2283], ["O", "2i", 0.2038, 0.0745, 0.4054], ["O", "2i", 0.2588, 0.3289, 0.3865], ["N", "2i", 0.0159, 0.5273, 0.7266], ["N", "2i", 0.0156, 0.3855, 0.7098], ["N", "2i", 0.0606, 0.7244, 0.0146], ["N", "2i", 0.1177, 0.3966, 0.6434], ["N", "2i", 0.1981, 0.1828, 0.3409], ["N", "2i", 0.3205, 0.2894, 0.7235], ["N", "2i", 0.4045, 0.582, 0.1878], ["N", "2i", 0.4741, 0.3842, 0.7094], ["H", "2i", 0.0552, 0.149, 0.6313], ["H", "2i", 0.0906, 0.1172, 0.857], ["H", "2i", 0.1182, 0.8686, 0.7124], ["H", "2i", 0.1869, 0.2611, 0.5433], ["H", "2i", 0.2232, 0.1289, 0.076], ["H", "2i", 0.2527, 0.9462, 0.2669], ["H", "2i", 0.2616, 0.5856, 0.9367], ["H", "2i", 0.3238, 0.7895, 0.2742], ["H", "2i", 0.322, 1.009, 0.6002], ["H", "2i", 0.3664, 0.5663, 0.521], ["H", "2i", 0.4156, 0.9619, 0.2033], ["H", "2i", 0.4473, 0.8614, 0.5121], ["H", "2i", 0.4629, 0.7301, 0.8231]], "relaxed_in": "r²SCAN+rVV10", "starting_structure": "a measured one from the Crystallography Open Database"}, "ground_state": {"method": "r²SCAN+rVV10", "program": "dft", "energy_above_hull_meV_per_atom": 380, "magnetic_order": "none"}, "notes_on_the_results": {"notes": ["Without the coupling, neither edge is a threefold level that lies clear of the other bands, so no split-off energy is given."]}, "run_times": {"this_property": ["r²SCAN single point, 2 runs (80 atoms): 16 s (18 k-points) and 38 s (60 k-points) on 16 vCPUs (AMD EPYC).", "r²SCAN single point with band energies, 3 runs (80 atoms, 18 k-points): from 26 s (bands at 30 k-points) to 52 s (bands at 70 k-points) on 16 vCPUs (AMD EPYC), summing to 1.9 min.", "r²SCAN+SOC single point with band energies (80 atoms, 18 k-points, with a search for the band edges over many further k-points): 62 s on 16 vCPUs (AMD EPYC).", "Together these used 61 vCPU-minutes."]}}